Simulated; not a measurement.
{"formula": "CoPO3F·3H2O", "space_group": "P-1", "property": "relaxed structure and formation energy", "method": {"name": "r²SCAN+U+rVV10 (U = 2.3 eV on Co)", "program": "dft", "known_error": "On oxides and halides with a U in our tests, it missed measured formation enthalpies by 0.03 eV per atom and volumes by 2% on average. Its competing phases and elements may have used any of our builds. Put on one zero, their energies agreed within 0.13 meV per atom in nine of ten, but about one magnetic run in fifty ended in another state."}, "notes": ["The hull is built from a list of measured and predicted phases of these elements, in the same method. Most of those were relaxed by a learned potential and then loosely by DFT, which in a few left the potential's cell as it was.", "The energies of the metals with a U, and of O₂, F₂ and Cl₂, each have a shift that is fitted to measured formation enthalpies.", "In our tests on fluorides of Cr and Co, the method favoured the metal's higher valence by about 0.2 eV per metal atom, which bears on the energy above the hull.", "The formation energy leaves out zero-point energy, which matters with so much hydrogen.", "A label such as Co1 counts that element's sites, in the structure's order.", "Our list of phases has no other structure of this formula, so none was compared.", "In our tests on oxides, the gap in r²SCAN with a U missed measured ones by 0.5 eV on average, and was about as often too wide as too narrow.", "r²SCAN+U+rVV10 can choose the wrong magnetic order, or give one to a crystal that really has none."], "caution": "Some of these results are doubtful; see the notes after them.", "structure": {"cell": {"a": 4.742, "b": 5.565, "c": 10.159, "alpha": 96.27, "beta": 99.59, "gamma": 92.11}, "sites": [["Co", "1a", 0, 0, 0], ["Co", "1f", 0.5, 0, 0.5], ["H", "2i", 0.0082, 0.7567, 0.3978], ["H", "2i", 0.0299, 0.1952, 0.3833], ["H", "2i", 0.1425, 0.5378, 0.9018], ["H", "2i", 0.2335, 0.5535, 0.4208], ["H", "2i", 0.2548, 0.1773, 0.2864], ["H", "2i", 0.3623, 0.746, 0.8882], ["P", "2i", 0.4332, 0.173, 0.8068], ["O", "2i", 0.1606, 0.7109, 0.8909], ["O", "2i", 0.1922, 0.7195, 0.4517], ["O", "2i", 0.2212, 0.2335, 0.8992], ["O", "2i", 0.2313, 0.2292, 0.3802], ["O", "2i", 0.2959, 0.121, 0.6592], ["O", "2i", 0.3631, 0.02, 0.1511], ["F", "2i", 0.3756, 0.5859, 0.1836]], "relaxed_in": "r²SCAN+U+rVV10 (U = 2.3 eV on Co)", "before_relaxation": {"source": "a calculated one from the Materials Project", "space_group": "P-1", "cell": {"a": 4.834, "b": 5.64, "c": 10.412, "alpha": 96.38, "beta": 99.37, "gamma": 90.9}, "sites": [["Co", "1a", 0, 0, 0], ["Co", "1f", 0.5, 0, 0.5], ["H", "2i", 0.0092, 0.771, 0.3969], ["H", "2i", 0.0386, 0.2018, 0.3849], ["H", "2i", 0.1458, 0.5342, 0.9045], ["H", "2i", 0.2315, 0.5628, 0.4195], ["H", "2i", 0.264, 0.1822, 0.289], ["H", "2i", 0.3586, 0.7416, 0.8889], ["P", "2i", 0.4266, 0.1606, 0.8045], ["O", "2i", 0.1621, 0.7078, 0.8969], ["O", "2i", 0.1907, 0.7294, 0.4499], ["O", "2i", 0.214, 0.2224, 0.8948], ["O", "2i", 0.237, 0.2366, 0.3813], ["O", "2i", 0.2946, 0.1104, 0.659], ["O", "2i", 0.3666, 0.0308, 0.1535], ["F", "2i", 0.3893, 0.5982, 0.1861]]}}, "values": {"formation_energy_eV_per_atom": -1.57, "energy_above_hull_meV_per_atom": 3, "band_gap_eV": 3.54, "gap_is_direct": false, "least_direct_gap_eV": 3.8, "density_g_per_cm3": 2.67, "volume_Å3_per_atom": 8.74, "magnetic_order": "ferrimagnetic", "kind_of_order_is_decided_in_this_method": true, "net_moment_μB_per_formula_unit": 0.0, "dimensions_of_bonding": 2, "is_polar": false, "nearest_neighbours_Å": {"H–O": 0.97, "P–O": 1.51, "P–F": 1.58, "Co–O": 2.06}, "neighbours": {"Co1 and Co2": "6 O at 2.06 to 2.16 Å [CoO₆ octahedron]", "H1, H3 and H5": "1 O at 0.98 to 0.99 Å, facing 1 O at 1.66 to 1.75 Å (O–H···O 160 to 165°)", "H2": "1 O at 0.97 Å, facing 1 O at 2.14 Å (O–H···O 128°)", "H4 and H6": "1 O at 0.97 to 0.98 Å, facing 1 O at 1.81 to 1.93 Å (O–H···O 145 to 166°)", "P": "3 O (1 at 1.51 and 2 at 1.52 Å) and 1 F at 1.58 Å", "O1, O2 and O4": "2 H at 0.97 to 0.99 Å (106 to 108° apart) and 1 Co at 2.06 to 2.16 Å", "O3, O5 and O6": "1 P at 1.51 to 1.52 Å and 1 Co at 2.08 to 2.10 Å (P–O–Co 127 to 130°)", "F": "1 P at 1.58 Å"}, "lowest_mixture_of_other_formulas": [{"formula": "Co(H2PO4)2·2H2O", "space_group": "P2_1/c", "share_of_atoms": 0.7, "formation_energy_eV_per_atom": -1.596, "structure_is_from": "the Materials Project"}, {"formula": "CoF2·4H2O", "space_group": "Pca2_1", "share_of_atoms": 0.25, "formation_energy_eV_per_atom": -1.352, "structure_is_by_analogy": true}, {"formula": "CoF2", "space_group": "P4_2/mnm", "share_of_atoms": 0.05, "formation_energy_eV_per_atom": -2.341, "structure_is_from": "the Materials Project"}], "energy_above_that_mixture_meV_per_atom": 3}, "notes_on_the_results": {"notes": ["DFT reaches this structure both by itself and after a learned potential has taken the relaxation's first steps. No distortion of lower symmetry was looked for, except any that an order of spins or orbitals brings, so the crystal may be unstable against one.", "Through its 6 O, Co1 shares corners with 4 P. Through its 6 O, Co2 shares corners with 2 P. Through its 3 O and 1 F, P shares corners with 3 Co.", "The strongest bonds, judged by their lengths, form layers, and the shortest contact between those is H–O at 1.75 Å. Between atoms other than H it is O–O at 2.69 Å.", "The formation energy is relative to Co's fitted energy, H₂ molecules, black P (measured enthalpies usually start from red P or else from white P, which lies higher), O₂'s fitted energy and F₂'s fitted energy.", "Its opposed Co moments are equal, as in an antiferromagnet, and it counts as ferrimagnetic only because no symmetry relates their sites.", "Occupations of the d shells' natural orbitals, out of 1 for each spin, with U = 2.3 eV on Co: Co1, majority 1.00 × 4, 0.99 and minority 1.00 × 2, 0.10 × 2, 0.03; Co2, majority 1.00 × 5 and minority 1.00, 0.99, 0.11, 0.09, 0.03.", "The electrons with a U may settle in several states, and this is the lowest that a search found in this cell.", "The band gap runs from the top of the valence bands at the zone-boundary point k = (−0.5, 0.5, 0.5) in the spin of the negative moments to the bottom of the conduction bands at the zone-boundary point k = (−0.5, 0.5, 0.5) in the other. The least direct gap within one spin lies at the zone-boundary point k = (0, 0.5, 0). Here k is in the reciprocal axes of the conventional cell."]}, "run_times": {"relaxation_and_ground_state": ["The learned potential PET-OMat, first guess at the structure, which DFT may not use (30 atoms): 13 s on 4 vCPUs (AMD EPYC).", "r²SCAN+U+rVV10 single point, 24 runs: from 8 s (30 atoms, 36 k-points, spin-polarised) to 23 s (60 atoms, 20 k-points, spin-polarised, light settings) on 16 vCPUs (AMD EPYC), summing to 5.7 min.", "r²SCAN+U+rVV10 search for the lowest filling of the orbitals, 3 runs (30 atoms, 12 k-points, spin-polarised, light settings): 16 s to 2.1 min each on 16 vCPUs (AMD EPYC), summing to 3.4 min.", "r²SCAN+U+rVV10 relaxation, 6 runs (spin-polarised): from 24 s (30 atoms, 24 k-points, 7 steps) to 82 s (60 atoms, 96 k-points, 2 steps) on 16 vCPUs (AMD EPYC), summing to 4.4 min.", "r²SCAN+U+rVV10 single point with band energies, 3 runs (30 atoms, 192 k-points, spin-polarised): from 29 s (bands at 15 k-points) to 37 s (bands at 45 k-points) on 16 vCPUs (AMD EPYC), summing to 1.7 min.", "Together these used 4.1 vCPU-hours."]}}